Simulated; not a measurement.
{"formula": "K3Sr2NpO6", "space_group": "C2/m", "property": "Mössbauer parameters", "of": {"nucleus": "237Np"}, "method": {"name": "r²SCAN", "program": "dft", "known_error": "In our tests its isomer shifts missed 6 measured ones by 6 mm/s on average, of a range of 92."}, "notes": ["The parameters are for atoms at rest. They are calculated with harder PAW data than usual. Velocities are for the γ ray of 59.54 keV. They are calculated without the U, on the structure and in the magnetic order that r²SCAN+U gave. The coupling is eQVzz, for the ground level's tabulated quadrupole moment Q of +3886 mb (Stone, IAEA, INDC(NDS)-0833, 2021).", "The isomer shift is against NpAl₂, from the density at the nucleus by a straight line that is fitted to the measured shifts of 6 sites. So few sites, of which only one is in a metal, make the known error itself unsure. The one of Np(VI) was missed by 16 mm/s when it was left out of the fit. We haven't compared this nucleus's calculated couplings with measured ones.", "Spin–orbit coupling is left out, which can move the gradients at and beside Np. In our tests it moved some heavy elements' by next to nothing, and Bi's in Bi₂Se₃ by over half.", "The gradients are those of the magnetic state, whose order, uneven filling of the orbitals or slight distortion can give a site a gradient or an asymmetry that the structure's symmetry forbids.", "The remaining notes are on the crystal's structure and ground state.", "The ground state's moments on neptunium are the spins alone, without the orbital moments that spin–orbit coupling brings. The real moments on neptunium, and their order, may be quite different, or they may vanish.", "With spin–orbit coupling a gap in r²SCAN+U is usually too narrow, so it needn't be nearer the real one than the gap without.", "r²SCAN+U can choose the wrong magnetic order, or give one to a crystal that really has none."], "caution": "The crystal's structure or ground state is in some doubt; see the notes after the results.", "values": {"sites": {"Np": {"isomer_shift_mm_per_s": -36, "quadrupole_coupling_mm_per_s": null}}}, "structure": {"cell": {"a": 6.287, "b": 10.838, "c": 6.517, "beta": 108.7}, "sites": [["K", "2a", 0, 0, 0], ["K", "4g", 0, 0.333, 0], ["Sr", "4h", 0, 0.1669, 0.5], ["Np", "2d", 0, 0.5, 0.5], ["O", "4i", 0.2734, 0, 0.6907], ["O", "8j", 0.2119, 0.3548, 0.6943]], "relaxed_in": "r²SCAN+U (U = 1 eV on Np)", "starting_structure": "a calculated one from the Alexandria database"}, "ground_state": {"method": "r²SCAN+U", "program": "dft", "energy_above_hull_meV_per_atom": 0, "magnetic_order": "ferromagnetic", "kind_of_order_is_decided_in_this_method": false}, "notes_on_the_results": {"notes": ["At Np the calculation gives a quadrupole coupling eQVzz of +33.98 mm/s, from Vzz = +17.4 at 67° to its shortest bond (to O) and η = 0.57, with Vzz in 10²¹ V/m².", "No quadrupole coupling is given as a value, since the f shell may be partly filled, and this calculation can't be relied on for which of its orbitals are filled.", "No hyperfine field is given, since at Np it usually comes mostly from the 5f electrons' orbital moment, which needs spin–orbit coupling.", "The remaining notes are on the crystal's structure and ground state.", "The magnetic order is undecided, since the lowest states are too close to rank with confidence.", "The gap depends on the order: in r²SCAN+U and on the same k-points, another state, with opposed spins and no net moment, has a gap that is 0.08 eV wider.", "The electrons with a U may settle in several states, and this is the lowest that a search found in this cell."]}, "run_times": {"this_property": ["r²SCAN single point (12 atoms, 45 k-points, spin-polarised): 28 s on 4 vCPUs (Intel Xeon).", "r²SCAN single point (12 atoms, 192 k-points, spin-polarised): 33 s on 16 vCPUs (Intel Xeon).", "r²SCAN single point with electric field gradients (12 atoms, 192 k-points, spin-polarised, 800 eV cutoff): 57 s on 16 vCPUs (Intel Xeon).", "Together these used 26 vCPU-minutes."]}}